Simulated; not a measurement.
{"series": "Ions by the loss of L from GaF3L (L neutral), in the gas", "what_changes": "the ligand L", "about": "These values are gathered from the members' own records, and the series may have further members that aren't given here. A pair of members is compared in the methods that have both. The methods disagree on it if two put it in opposite orders, each by more than any stated margin, and it's otherwise too close to tell if one is within that margin. Signs are counted likewise. A percentage is null where the mean size is within the margin. Agreement between methods doesn't show that they're right.", "quantities": [{"quantity": "the threshold at 0 K of dissociative ionisation, in eV", "methods_and_checks": ["A threshold is the least energy that an electron has to bring for the parts at rest, with no barrier or resonance calculated, and a negative one means that the step gives out energy. Single points in PySCF, in a triple-zeta basis with diffuse functions (quadruple zeta for CCSD(T)), on ωB97X-D3(BJ) structures, with a shared spin–orbit shift and, unless the value is vertical, zero-point energy. A member may never have been made. Each ion has the lowest form that any start reached. Other isomers weren't searched for, and may lie lower. The check that follows covers only the members that are marked as within it. On 16 measured thresholds of dissociative ionisation (of halomethanes, three hydrides and three carbonyls), ωB97M-V is off by a mean of 0.25 eV (2.1%), which passes the limit of 3% that was set beforehand, as do its trends."], "members": [{"member": "e⁻ + GaF3(C2H4) → GaF3⁺ + C2H4 + 2 e⁻ (L = C2H4, ethylene)", "ωB97M-V": 14.54, "PBE0-D3(BJ)": 14.37, "r²SCAN-D4": 14.24, "B2GP-PLYP-D3(BJ)": 14.77, "CCSD(T)": 14.87}, {"member": "e⁻ + GaF3(CO) → GaF3⁺ + CO + 2 e⁻ (L = CO, carbonyl)", "note": "ωB97M-V is 0.39 eV from CCSD(T) for this value, so the main value is unsure.", "ωB97M-V": 14.3, "PBE0-D3(BJ)": 14.18, "r²SCAN-D4": 14.03, "B2GP-PLYP-D3(BJ)": 14.59, "CCSD(T)": 14.69}, {"member": "e⁻ + GaF3(PMe3) → GaF3⁺ + PMe3 + 2 e⁻ (L = PMe3, trimethylphosphine)", "ωB97M-V": 15.47, "PBE0-D3(BJ)": 15.42, "r²SCAN-D4": 15.25, "B2GP-PLYP-D3(BJ)": 15.81}, {"member": "e⁻ + GaF3(NHMe2) → GaF3⁺ + HNMe2 + 2 e⁻ (L = NHMe2, dimethylamine)", "note": "ωB97M-V is 0.44 eV from CCSD(T) for this value, so the main value is unsure.", "ωB97M-V": 15.65, "PBE0-D3(BJ)": 15.46, "r²SCAN-D4": 15.34, "B2GP-PLYP-D3(BJ)": 15.94, "CCSD(T)": 16.09}, {"member": "e⁻ + GaF3(py) → GaF3⁺ + pyridine + 2 e⁻ (L = py, pyridine)", "ωB97M-V": 15.55, "PBE0-D3(BJ)": 15.38, "r²SCAN-D4": 15.25, "B2GP-PLYP-D3(BJ)": 15.85}, {"member": "e⁻ + GaF3(NCMe) → GaF3⁺ + MeCN + 2 e⁻ (L = NCMe, acetonitrile)", "note": "ωB97M-V is 0.40 eV from CCSD(T) for this value, so the main value is unsure.", "ωB97M-V": 14.98, "PBE0-D3(BJ)": 14.82, "r²SCAN-D4": 14.68, "B2GP-PLYP-D3(BJ)": 15.27, "CCSD(T)": 15.38}, {"member": "e⁻ + GaF3(OMe2) → GaF3⁺ + Me2O + 2 e⁻ (L = OMe2, dimethyl ether)", "note": "ωB97M-V is 0.44 eV from CCSD(T) for this value, so the main value is unsure.", "ωB97M-V": 15.12, "PBE0-D3(BJ)": 14.88, "r²SCAN-D4": 14.79, "B2GP-PLYP-D3(BJ)": 15.41, "CCSD(T)": 15.55}, {"member": "e⁻ + GaF3(thf) → GaF3⁺ + THF + 2 e⁻ (L = thf, tetrahydrofuran)", "ωB97M-V": 15.25, "PBE0-D3(BJ)": 15.02, "r²SCAN-D4": 14.93, "B2GP-PLYP-D3(BJ)": 15.55}, {"member": "e⁻ + GaF3(SMe2) → GaF3⁺ + Me2S + 2 e⁻ (L = SMe2, dimethyl sulfide)", "note": "ωB97M-V is 0.37 eV from CCSD(T) for this value, so the main value is unsure.", "ωB97M-V": 15.14, "PBE0-D3(BJ)": 15.02, "r²SCAN-D4": 14.9, "B2GP-PLYP-D3(BJ)": 15.43, "CCSD(T)": 15.51}], "agreement": {"margin": 0.05, "all methods": {"on_each_member's_sign": {"agree": 9, "disagree": 0}, "on_each_pair's_order": {"agree": 32, "disagree": 0, "too_close_to_tell": 4}}, "PBE0-D3(BJ) against ωB97M-V": {"on_each_member's_sign": {"agree": 9, "disagree": 0}, "on_each_pair's_order": {"agree": 32, "disagree": 0, "too_close_to_tell": 4}, "mean_difference": -0.161, "mean_absolute_difference_as_percent_of_the_mean_size": 1.1, "mean_absolute_difference_in_changes_between_members_as_percent_of_their_mean_size": 13.0}, "r²SCAN-D4 against ωB97M-V": {"on_each_member's_sign": {"agree": 9, "disagree": 0}, "on_each_pair's_order": {"agree": 33, "disagree": 0, "too_close_to_tell": 3}, "mean_difference": -0.288, "mean_absolute_difference_as_percent_of_the_mean_size": 1.9, "mean_absolute_difference_in_changes_between_members_as_percent_of_their_mean_size": 8.0}, "B2GP-PLYP-D3(BJ) against ωB97M-V": {"on_each_member's_sign": {"agree": 9, "disagree": 0}, "on_each_pair's_order": {"agree": 34, "disagree": 0, "too_close_to_tell": 2}, "mean_difference": 0.291, "mean_absolute_difference_as_percent_of_the_mean_size": 1.9, "mean_absolute_difference_in_changes_between_members_as_percent_of_their_mean_size": 5.1}, "CCSD(T) against ωB97M-V": {"on_each_member's_sign": {"agree": 6, "disagree": 0}, "on_each_pair's_order": {"agree": 14, "disagree": 0, "too_close_to_tell": 1}, "mean_difference": 0.393, "mean_absolute_difference_as_percent_of_the_mean_size": 2.6, "mean_absolute_difference_in_changes_between_members_as_percent_of_their_mean_size": 8.5}}}, {"quantity": "the threshold at 0 K of dissociative attachment, with the electron on what remains, in eV", "methods_and_checks": ["A threshold is the least energy that an electron has to bring for the parts at rest, with no barrier or resonance calculated, and a negative one means that the step gives out energy. Single points in PySCF, in a triple-zeta basis with diffuse functions (quadruple zeta for CCSD(T)), on ωB97X-D3(BJ) structures, with a shared spin–orbit shift and, unless the value is vertical, zero-point energy. A member may never have been made. Each ion has the lowest form that any start reached. Other isomers weren't searched for, and may lie lower. Thresholds of attachment aren't checked against measurements."], "members": [{"member": "e⁻ + GaF3(C2H4) → GaF3⁻ + C2H4 (L = C2H4, ethylene)", "ωB97M-V": -1.14, "PBE0-D3(BJ)": -1.16, "r²SCAN-D4": -1.17, "B2GP-PLYP-D3(BJ)": -1.1, "CCSD(T)": -1.09}, {"member": "e⁻ + GaF3(CO) → GaF3⁻ + CO (L = CO, carbonyl)", "ωB97M-V": -1.38, "PBE0-D3(BJ)": -1.35, "r²SCAN-D4": -1.39, "B2GP-PLYP-D3(BJ)": -1.28, "CCSD(T)": -1.27}, {"member": "e⁻ + GaF3(PMe3) → GaF3⁻ + PMe3 (L = PMe3, trimethylphosphine)", "ωB97M-V": -0.21, "PBE0-D3(BJ)": -0.11, "r²SCAN-D4": -0.16, "B2GP-PLYP-D3(BJ)": -0.05}, {"member": "e⁻ + GaF3(NHMe2) → GaF3⁻ + HNMe2 (L = NHMe2, dimethylamine)", "ωB97M-V": -0.03, "PBE0-D3(BJ)": -0.07, "r²SCAN-D4": -0.07, "B2GP-PLYP-D3(BJ)": 0.08, "CCSD(T)": 0.12}, {"member": "e⁻ + GaF3(py) → GaF3⁻ + pyridine (L = py, pyridine)", "ωB97M-V": -0.13, "PBE0-D3(BJ)": -0.15, "r²SCAN-D4": -0.17, "B2GP-PLYP-D3(BJ)": -0.01}, {"member": "e⁻ + GaF3(NCMe) → GaF3⁻ + MeCN (L = NCMe, acetonitrile)", "ωB97M-V": -0.7, "PBE0-D3(BJ)": -0.71, "r²SCAN-D4": -0.74, "B2GP-PLYP-D3(BJ)": -0.6, "CCSD(T)": -0.59}, {"member": "e⁻ + GaF3(OMe2) → GaF3⁻ + Me2O (L = OMe2, dimethyl ether)", "ωB97M-V": -0.56, "PBE0-D3(BJ)": -0.65, "r²SCAN-D4": -0.63, "B2GP-PLYP-D3(BJ)": -0.46, "CCSD(T)": -0.41}, {"member": "e⁻ + GaF3(thf) → GaF3⁻ + THF (L = thf, tetrahydrofuran)", "ωB97M-V": -0.42, "PBE0-D3(BJ)": -0.51, "r²SCAN-D4": -0.49, "B2GP-PLYP-D3(BJ)": -0.31}, {"member": "e⁻ + GaF3(SMe2) → GaF3⁻ + Me2S (L = SMe2, dimethyl sulfide)", "ωB97M-V": -0.53, "PBE0-D3(BJ)": -0.51, "r²SCAN-D4": -0.52, "B2GP-PLYP-D3(BJ)": -0.43, "CCSD(T)": -0.45}], "agreement": {"margin": 0.05, "all methods": {"on_each_member's_sign": {"agree": 6, "disagree": 1, "too_close_to_tell": 2}, "on_each_pair's_order": {"agree": 32, "disagree": 0, "too_close_to_tell": 4}}, "PBE0-D3(BJ) against ωB97M-V": {"on_each_member's_sign": {"agree": 8, "disagree": 0, "too_close_to_tell": 1}, "on_each_pair's_order": {"agree": 32, "disagree": 0, "too_close_to_tell": 4}, "mean_difference": -0.0133, "mean_absolute_difference_as_percent_of_the_mean_size": 8.2, "mean_absolute_difference_in_changes_between_members_as_percent_of_their_mean_size": 13.1}, "r²SCAN-D4 against ωB97M-V": {"on_each_member's_sign": {"agree": 8, "disagree": 0, "too_close_to_tell": 1}, "on_each_pair's_order": {"agree": 33, "disagree": 0, "too_close_to_tell": 3}, "mean_difference": -0.0267, "mean_absolute_difference_as_percent_of_the_mean_size": 7.1, "mean_absolute_difference_in_changes_between_members_as_percent_of_their_mean_size": 8.3}, "B2GP-PLYP-D3(BJ) against ωB97M-V": {"on_each_member's_sign": {"agree": 6, "disagree": 0, "too_close_to_tell": 3}, "on_each_pair's_order": {"agree": 34, "disagree": 0, "too_close_to_tell": 2}, "mean_difference": 0.104, "mean_absolute_difference_as_percent_of_the_mean_size": 18.4, "mean_absolute_difference_in_changes_between_members_as_percent_of_their_mean_size": 6.0}, "CCSD(T) against ωB97M-V": {"on_each_member's_sign": {"agree": 5, "disagree": 0, "too_close_to_tell": 1}, "on_each_pair's_order": {"agree": 14, "disagree": 0, "too_close_to_tell": 1}, "mean_difference": 0.108, "mean_absolute_difference_as_percent_of_the_mean_size": 15.0, "mean_absolute_difference_in_changes_between_members_as_percent_of_their_mean_size": 8.1}}}]}